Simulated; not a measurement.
{"formula": "BaCu2Te2", "space_group": "Fddd", "property": "relaxed structure and formation energy", "method": {"name": "r²SCAN+rVV10", "program": "dft"}, "notes": ["A learned potential took the relaxation's first steps, and DFT finished it. No distortion of lower symmetry was looked for, except any that an order of spins or orbitals brings, so the crystal may be unstable against one.", "The values with spin–orbit coupling rest on a further run, with no atom moved. All the others leave it out.", "The hull is built from a list of measured and predicted phases of these elements, in the same method. Most of those were relaxed by a learned potential and then loosely by DFT, which in a few left the potential's cell as it was.", "In our tests the cohesive energies of 22 transition metals missed by 0.4 eV per atom on average, and a compound carries its elements' errors in proportion.", "The formation energy is relative to bcc Ba, fcc Cu and trigonal Te.", "r²SCAN+rVV10 puts Cu's and Ag's filled d levels too high, so such a compound's gap is typically 0.6 to 1.1 eV too narrow, and can close.", "With spin–orbit coupling a gap in r²SCAN+rVV10 is usually too narrow, so it needn't be nearer the real one than the gap without."], "structure": {"origin_choice": 2, "cell": {"a": 8.421, "b": 11.097, "c": 11.484}, "sites": [["Ba", "8a", 0.125, 0.125, 0.125], ["Cu", "16f", 0.125, 0.5107, 0.125], ["Te", "16g", 0.125, 0.125, 0.4227]], "relaxed_in": "r²SCAN+rVV10", "before_relaxation": {"source": "a calculated one from the Alexandria database", "space_group": "Fddd", "origin_choice": 2, "cell": {"a": 8.672, "b": 11.073, "c": 11.616}, "sites": [["Ba", "8a", 0.125, 0.125, 0.125], ["Cu", "16f", 0.125, 0.5075, 0.125], ["Te", "16g", 0.125, 0.125, 0.4231]]}}, "values": {"formation_energy_eV_per_atom": -0.791, "energy_above_hull_meV_per_atom": 93, "cohesive_energy_eV_per_atom": 3.89, "band_gap_eV": 0.95, "gap_is_direct": true, "least_direct_gap_eV": 0.95, "density_g_per_cm3": 6.43, "volume_Å3_per_atom": 26.83, "magnetic_order": "none", "formation_energy_with_spin_orbit_eV_per_atom": -0.783, "band_gap_with_spin_orbit_eV": 0.84, "least_direct_gap_with_spin_orbit_eV": 0.84, "dimensions_of_bonding": 3, "is_polar": false, "nearest_neighbours_Å": {"Cu–Cu": 2.54, "Cu–Te": 2.65, "Ba–Te": 3.42}, "neighbours": {"Ba": "6 Te (2 at 3.42 and 4 at 3.53 Å) [BaTe₆ octahedron, angles 76 to 107°]", "Cu": "1 Cu at 2.54 Å and 4 Te at 2.65 Å [CuTe₄ tetrahedron, angles 95 to 123°]", "Te": "4 Cu at 2.65 Å and 3 Ba (1 at 3.42 and 2 at 3.53 Å)"}, "shortest_distances_of_other_pairs_Å": {"Ba–Cu": 3.87}, "lowest_mixture_of_other_formulas": [{"formula": "Cu7Te4", "space_group": "P-3m1", "share_of_atoms": 0.55, "formation_energy_eV_per_atom": -0.071, "structure_is_from": "OQMD"}, {"formula": "BaTe", "space_group": "Fm-3m", "share_of_atoms": 0.4, "formation_energy_eV_per_atom": -2.114, "structure_is_from": "the Materials Project"}, {"formula": "Cu", "share_of_atoms": 0.05}], "energy_above_that_mixture_meV_per_atom": 93}, "notes_on_the_results": {"notes": ["Through its 6 Te, Ba shares edges with 4 Ba and 6 Cu, and corners with 4 Ba (Ba–Te–Ba 162°) and 12 Cu. Through its 4 Te, Cu shares edges with 3 Ba and 3 Cu, and corners with 6 Ba and 6 Cu (Cu–Te–Cu 117 to 156°).", "Another structure of this formula, one from the Materials Project in space group Pnma, lies 77 meV per atom below the crystal. That structure has a formation energy of −0.868 eV per atom and 25.3 Å³ per atom, and is listed with 20 atoms in its primitive cell. On its own mesh of k-points, that structure's gap is 0.7 eV in r²SCAN+rVV10 (a full calculation, which looks between those k-points, may find it up to 1 eV narrower, or closed). The Materials Project or the COD lists a sample in that space group.", "No moments survive from a start with parallel spins.", "The band gap is direct, at Γ."], "on_the_method": {"known_error": "On compounds with a large volume per atom in our tests, it missed measured formation enthalpies by 0.06 eV per atom and volumes by 1.7% on average. Its competing phases and elements may have used any of our builds. Put on one zero, their energies agreed within 0.13 meV per atom in nine of ten, but about one magnetic run in fifty ended in another state."}}, "run_times": {"relaxation_and_ground_state": ["The learned potential PET-MAD, first guess at the structure, which DFT may not use (10 atoms): 11 s on 4 vCPUs (AMD EPYC).", "r²SCAN+rVV10 single point, 4 runs (10 atoms): from 14 s (4×4×4 k-mesh) to 36 s (192 k-points) on 4 vCPUs (Intel Xeon), summing to 1.8 min.", "r²SCAN+rVV10 relaxation (10 atoms, 72 k-points, 5 steps): 10 s on 16 vCPUs (Intel Xeon).", "r²SCAN+rVV10 single point with band energies (10 atoms, 105 k-points, bands at 95 k-points): 9 s on 16 vCPUs (AMD EPYC).", "r²SCAN+rVV10 single point with band energies (10 atoms, 105 k-points, bands at 4 k-points): 18 s on 4 vCPUs (Intel Xeon).", "r²SCAN+rVV10+SOC single point with band energies, 2 runs (10 atoms, 4×4×4 k-mesh): 19 s (with a search for the band edges over many further k-points) and 30 s (bands at 9 k-points) on 16 vCPUs (Intel Xeon).", "Together these used 27 vCPU-minutes."]}}